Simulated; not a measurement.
{"formula": "Ba2PdPt", "space_group": "P2_1/m", "property": "relaxed structure and formation energy", "method": {"name": "r²SCAN", "program": "our DFT code", "known_error": "On alloys and other crystals with few anions or none in our tests, it missed measured formation enthalpies by 0.05 eV per atom and volumes by 1.5% on average. Its competing phases and elements may have used any of our builds. Put on one zero, their energies agreed within 0.13 meV per atom in nine of ten, but about one magnetic run in fifty ended in another state."}, "notes": ["A learned potential took the relaxation's first steps, and DFT finished it. No distortion of lower symmetry was looked for, except any that an order of spins or orbitals brings, so the crystal may be unstable against one.", "The values with spin–orbit coupling rest on a further run, with no atom moved. All the others leave it out. In our tests on six compounds, our DFT code and VASP differed by 0.01 eV per atom on average in the coupling's effect on the formation energy.", "The hull is built from a list of measured and predicted phases of these elements, in the same method. Most of those were relaxed by a learned potential and then loosely by DFT, which in a few left the potential's cell as it was.", "In our tests the cohesive energies of 22 transition metals missed by 0.4 eV per atom on average, and a compound carries its elements' errors in proportion.", "The states at the Fermi level are averaged over about 0.1 eV.", "A label such as Ba1 counts that element's sites, in the structure's order.", "The formation energy is relative to bcc Ba, fcc Pd (ferromagnetic in r²SCAN, unlike the real metal; the moments lower that metal by about 10 meV per Pd atom) and fcc Pt."], "values": {"formation_energy_eV_per_atom": -0.722, "energy_above_hull_meV_per_atom": 19, "cohesive_energy_eV_per_atom": 4.19, "band_gap_eV": 0.0, "states_at_fermi_level_per_eV_per_atom": 0.13, "unenhanced_sommerfeld_coefficient_mJ_per_K2_per_mol_of_atoms": 0.31, "density_g_per_cm3": 7.96, "volume_Å3_per_atom": 30.05, "magnetic_order": "none", "formation_energy_with_spin_orbit_eV_per_atom": -0.689, "band_gap_with_spin_orbit_eV": 0.0, "states_at_fermi_level_with_spin_orbit_per_eV_per_atom": 0.13, "dimensions_of_bonding": 3, "is_polar": false, "nearest_neighbours_Å": {"Pd–Pt": 2.86, "Ba–Pd": 3.26}, "neighbours": {"Ba1": "4 Pd (1 at 3.26, 2 at 3.32 and 1 at 3.44 Å), 3 Pt (2 at 3.28 and 1 at 3.31 Å) and 6 Ba (2 at 3.96, 2 at 4.14 and 2 at 4.19 Å)", "Ba2": "3 Pd (1 at 3.27 and 2 at 3.32 Å), 4 Pt (2 at 3.28, 1 at 3.33 and 1 at 3.39 Å) and 6 Ba (2 at 4.01, 2 at 4.09 and 2 at 4.14 Å)", "Pd": "2 Pt at 2.86 Å (109° apart) and 7 Ba at 3.26 to 3.44 Å", "Pt": "2 Pd at 2.86 Å (109° apart) and 7 Ba at 3.28 to 3.39 Å"}, "lowest_mixture_of_other_formulas": [{"formula": "BaPd", "space_group": "P6_3/mmc", "share_of_atoms": 0.5, "formation_energy_eV_per_atom": -0.589, "structure_is_from": "the Materials Project"}, {"formula": "BaPt", "space_group": "P6_3/mmc", "share_of_atoms": 0.5, "formation_energy_eV_per_atom": -0.893, "structure_is_from": "the Materials Project"}], "energy_above_that_mixture_meV_per_atom": 19}, "structure": {"cell": {"a": 6.263, "b": 4.656, "c": 8.832, "beta": 111.02}, "sites": [["Ba", "2e", 0.2019, 0.25, 0.4283], ["Ba", "2e", 0.7123, 0.25, 0.9338], ["Pd", "2e", 0.6443, 0.25, 0.2844], ["Pt", "2e", 0.1434, 0.25, 0.7861]], "relaxed_in": "r²SCAN", "before_relaxation": {"source": "a calculated one from the Alexandria database", "space_group": "P2_1/m", "cell": {"a": 6.312, "b": 4.694, "c": 8.935, "beta": 110.62}, "sites": [["Ba", "2e", 0.2036, 0.25, 0.4277], ["Ba", "2e", 0.7137, 0.25, 0.9334], ["Pd", "2e", 0.6457, 0.25, 0.284], ["Pt", "2e", 0.1461, 0.25, 0.7849]]}}, "notes_on_the_results": {"notes": ["Learned potentials relaxed some other structures of this formula and put them higher, and DFT didn't calculate them. The nearest is in space group Fm-3m, and is estimated to lie about 70 meV per atom higher.", "The relaxed crystal is itself among the listed phases, one from Alexandria.", "No lower state came from starting with parallel spins.", "It has no gap, as the valence and conduction bands overlap, by at least 0.32 eV.", "With spin–orbit coupling it has no gap, as the valence and conduction bands overlap by at least 0.25 eV. Without it there is none, as they overlap by at least 0.32 eV. The two overlaps come from different k-points, so a change in them needn't all be the coupling's."]}, "run_times": {"relaxation_and_ground_state": ["The learned potential PET-MAD, first guess at the structure, which DFT may not use (8 atoms): 10 s on 4 vCPUs (Intel Xeon).", "Our DFT code, r²SCAN single point, 2 runs (8 atoms): 11 s (36 k-points, spin-polarised) and 13 s (150 k-points, light settings) on 4 vCPUs (AMD EPYC).", "Our DFT code, r²SCAN single point, 3 runs (8 atoms): from 5 s (150 k-points, spin-polarised, light settings) to 13 s (378 k-points) on 16 vCPUs (AMD EPYC), summing to 27 s.", "Our DFT code, r²SCAN relaxation (8 atoms, 180 k-points, 5 steps): 11 s on 16 vCPUs (AMD EPYC).", "Our DFT code, r²SCAN single point with band energies (8 atoms, 200 k-points, bands at 272 k-points): 12 s on 16 vCPUs (AMD EPYC).", "Our DFT code, r²SCAN single point with band energies, 2 runs (8 atoms, 200 k-points, bands at 30 k-points): 21 s each on 4 vCPUs (AMD EPYC).", "Our DFT code, r²SCAN single point with density of states (8 atoms, 96 k-points, 768-point k-mesh for the density of states): 14 s on 16 vCPUs (AMD EPYC).", "Our DFT code, r²SCAN+SOC single point with density of states (8 atoms, 96 k-points, 768-point k-mesh for the density of states): 2.6 min on 16 vCPUs (AMD EPYC).", "Our DFT code, r²SCAN+SOC single point with band energies (8 atoms, 96 k-points, bands at 15 k-points): 15 s on 16 vCPUs (AMD EPYC).", "Together these used 67 vCPU-minutes."]}}